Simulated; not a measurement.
{"formula": "Ge3As2Te6", "space_group": "R-3m", "property": "Seebeck coefficient against doping and temperature", "of": {"carriers": "electrons"}, "method": {"name": "Boltzmann equation at a constant relaxation time, on r²SCAN's bands with spin–orbit coupling and without rVV10", "program": "The DFT code and BoltzTraP2 26.3.1", "known_error": "In our tests on six undoped semimetals at 300 K, it had the wrong sign in four, and missed the measured coefficients by 9 to 177 μV/K. In later tests with the DFT code on ScAs and WSi₂, whose bands overlap by over 1 eV, it had the right signs, and missed their small coefficients by up to 7 μV/K. In our tests on 18 doped crystals with gaps under 1 eV in r²SCAN, it missed 76 measured coefficients by 24 μV/K in the median, and nine in ten by under 100. Our checks add no k-points between the lines that a note describes, so a value can occasionally be off by several times what they show, above all where many bands cross near an edge, as in a supercell."}, "notes": ["The undoped values hang on the gap, and the coefficient above all on the assumption that electrons and holes have the same relaxation time.", "Each mass is that of one parabolic band with as many electrons and the same conductivity or Seebeck coefficient. Those are of the electrons alone, and count the undoped crystal's own among them.", "The values without an axis are for grains of all orientations side by side.", "While one sign of carrier conducts, the coefficient depends on how the relaxation time changes with energy, and not on its length. The second set of values has scattering in proportion to the density of states, which in doped crystals missed measurements by more, nearly always falling short, and sometimes had the wrong sign.", "Doping only moves the Fermi level in the static crystal's bands, which is crude at 10²¹ per cm³. Phonon drag and polarons are left out, and whether the crystal can be so doped or so heated isn't calculated.", "The remaining notes are on the crystal's structure and ground state.", "The ground state's two gaps alone don't show whether spin–orbit coupling has inverted the bands.", "With spin–orbit coupling a gap in r²SCAN+rVV10 is usually too narrow, unless the bands are inverted, so it needn't be nearer the real one than the gap without."], "caution": "Some of these results are doubtful; see the notes after them.", "values": {"net_doping_per_cm3": [1e+18, 1e+19, 1e+20, 1e+21], "seebeck_coefficient_microvolt_per_K": {"300 K": [-145, -246, -115, -69], "600 K": [56, -44, -199, -117], "900 K": [20, -2, -163, -150]}, "seebeck_coefficient_with_scattering_by_density_of_states_microvolt_per_K": {"300 K": [-63, -67, -62, -1], "600 K": [16, -16, -82, -11], "900 K": [6, -1, -55, -37]}, "seebeck_coefficient_by_axis_microvolt_per_K": {"a": {"300 K": [-155, -245, -113, -61], "600 K": [28, -66, -191, -105], "900 K": [2, -19, -162, -136]}, "c": {"300 K": [-6, -263, -146, -102], "600 K": [215, 108, -273, -165], "900 K": [95, 70, -171, -198]}}, "conductivity_over_relaxation_time_1e18_per_ohm_m_s": {"300 K": [0.24, 1.1, 8.7, 78], "600 K": [2.7, 2.7, 8.6, 75], "900 K": [8.7, 8.7, 11, 69]}, "conductivity_over_relaxation_time_by_axis_1e18_per_ohm_m_s": {"a": {"300 K": [0.34, 1.6, 12, 95], "600 K": [3.4, 3.5, 12, 89], "900 K": [11, 11, 14, 81]}, "c": {"300 K": [0.047, 0.19, 1.7, 44], "600 K": [1.2, 1.0, 2.5, 45], "900 K": [5.0, 4.9, 5.4, 46]}}, "undoped_seebeck_coefficient_microvolt_per_K": {"300 K": 59, "600 K": 67, "900 K": 22}, "undoped_seebeck_coefficient_with_scattering_by_density_of_states_microvolt_per_K": {"300 K": 19, "600 K": 20, "900 K": 7}, "undoped_seebeck_coefficient_by_axis_microvolt_per_K": {"a": {"300 K": 43, "600 K": 39, "900 K": 4}, "c": {"300 K": 253, "600 K": 225, "900 K": 98}}, "undoped_conductivity_over_relaxation_time_1e18_per_ohm_m_s": {"300 K": 0.22, "600 K": 2.7, "900 K": 8.7}, "undoped_conductivity_over_relaxation_time_by_axis_1e18_per_ohm_m_s": {"a": {"300 K": 0.31, "600 K": 3.4, "900 K": 11}, "c": {"300 K": 0.05, "600 K": 1.2, "900 K": 5.0}}, "undoped_carriers_of_each_sign_per_cm3": {"300 K": 7.7e+17, "600 K": 1.2e+19, "900 K": 5e+19}, "fermi_level_above_the_conduction_band_bottom_eV": {"300 K": [-0.03, 0.03, 0.12, 0.33], "600 K": [-0.04, -0.02, 0.08, 0.3], "900 K": [-0.04, -0.03, 0.04, 0.27]}, "conductivity_mass_in_electron_masses": {"300 K": [0.23, 0.25, 0.32, 0.36], "600 K": [0.31, 0.32, 0.34, 0.38], "900 K": [0.36, 0.36, 0.37, 0.41]}, "seebeck_mass_in_electron_masses": {"300 K": [0.58, 0.7, 0.92, 2.4], "600 K": [1.0, 1.0, 1.2, 2.2], "900 K": [1.4, 1.4, 1.5, 2.0]}, "highest_power_factor_over_relaxation_time_1e10_W_per_m_K2_s": {"300 K": 37, "600 K": 100, "900 K": 160}, "doping_at_that_power_factor_per_cm3": {"300 K": 1e+21, "600 K": 1e+21, "900 K": 1e+21}, "seebeck_coefficient_at_that_power_factor_microvolt_per_K": {"300 K": -69, "600 K": -117, "900 K": -150}, "with_a_coefficient_of_at_least_100_microvolt_per_K": {"highest_power_factor_over_relaxation_time_1e10_W_per_m_K2_s": {"300 K": 12}, "doping_at_that_power_factor_per_cm3": {"300 K": 9e+19}, "seebeck_coefficient_at_that_power_factor_microvolt_per_K": {"300 K": -119}}, "gap_of_these_bands_eV": 0.08}, "structure": {"cell": {"a": 4.131, "c": 60.533}, "sites": [["Ge", "3a", 0, 0, 0], ["Ge", "6c", 0, 0, 0.2755], ["As", "6c", 0, 0, 0.4498], ["Te", "6c", 0, 0, 0.0859], ["Te", "6c", 0, 0, 0.1916], ["Te", "6c", 0, 0, 0.362]], "relaxed_in": "r²SCAN+rVV10", "starting_structure": "a calculated one from the Materials Project"}, "ground_state": {"method": "r²SCAN+rVV10", "program": "dft", "energy_above_hull_meV_per_atom": 33, "magnetic_order": "none"}, "notes_on_the_results": {"notes": ["The undoped crystal's own electrons and holes change the coefficient by 10 μV/K or more up to 10¹⁸ per cm³ at 300 K, up to 10²⁰ at 600 K and up to 10²⁰ at 900 K, and the second set's often at heavier doping and lower temperature too. Those values, of which some even have their sign reversed, hang on the gap, and on giving electrons and holes the same relaxation time. r²SCAN usually makes a gap too narrow.", "The bands have a gap of 0.08 eV, against a gap of 0.22 eV without spin–orbit coupling. A narrow gap or an overlap can change much with the method, and these results with it.", "The sums count the calculated bands' states within 1.2 eV of the band edges, with BoltzTraP2's limit on the Fermi function's argument (fd._FD_XMAX) set to 60. For the second set, our script finds the mean squared velocity at each energy in bins of 0.005 meV, on up to eight randomly shifted k-meshes.", "BoltzTraP2 interpolated the bands from 3,242 k-points that symmetry leaves distinct, and misses further points near the edges by about 1 meV. The crystal's lattice planes lie up to 20.2 Å apart, so each k-point near a band edge was put on a line of 16 across the zone, at right angles to those planes. As a check, the sums were repeated with lines of half as many, and with a Fourier series that is smoother from one line to the next, and on a coarser mesh of the interpolated bands, each time with other random shifts. That changes the given tables of Seebeck coefficients and conductivities by 5% or less, with a coefficient's size taken as at least 86 μV/K and at most 500.", "The highest power factor is sought among the dopings of 10¹⁷ to 10²¹ per cm³ that give the coefficient the carriers' own sign, and leave the Fermi level within 0.5 eV of the gap. At 300, 600 and 900 K it is still rising at one of those limits. At 300 K its coefficient is under 100 μV/K in size, so the carriers' own conduction of heat would leave a poor thermoelectric.", "The remaining notes are on the crystal's structure and ground state.", "In r²SCAN+rVV10, a gap as narrow as this crystal's is often half the real one, or less."]}, "run_times": {"this_property": ["r²SCAN single point, 2 runs (11 atoms): 6 s (49 k-points) and 14 s (169 k-points) on 4 vCPUs (AMD EPYC).", "r²SCAN single point with band energies, 4 runs (11 atoms, 100 k-points): from 15 s (bands at 15 k-points) to 29 s (bands at 49 k-points) on 4 vCPUs (AMD EPYC), summing to 75 s.", "r²SCAN single point with band energies (11 atoms, 100 k-points, bands at 58 k-points): 8 s on 16 vCPUs (AMD EPYC).", "r²SCAN+SOC single point with band energies, 17 runs (11 atoms, 100 k-points): from 75 s (bands at 21 k-points) to 50 min (bands at 217 k-points) on 16 vCPUs, summing to 4.1 h.", "BoltzTraP2, band interpolation and Boltzmann transport, 4 runs (11 atoms, 12 bands): from 62 s (1,634 irreducible k-points) to 2.8 min (3,242 irreducible k-points) on 4 vCPUs, summing to 7.1 min.", "Together these used 67 vCPU-hours."]}}